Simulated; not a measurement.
{"formula": "Pb2CdUS6", "space_group": "R3", "property": "refractive index and optical absorption", "method": {"name": "r²SCAN+rVV10 by independent particles, moved to HSE06's gap, without excitons, local fields, phonons or spin–orbit coupling", "program": "dft", "known_error": "In our tests on 54 crystals with direct gaps over 1.2 eV, it missed the refractive index measured below the gap by 3% on average, while Abbe numbers were about a quarter too high, and absorption near the edge was often only half the measured."}, "notes": ["The onsets share the error of HSE06's gap. In our three tests on gaps that end in an empty f level, HSE06 without spin–orbit coupling lay 0 to 1.1 eV above the measured optical gap.", "Coordinates of k are in the reciprocal axes of the conventional cell.", "The remaining notes are on the crystal's structure and ground state.", "The ground state's two gaps alone don't show whether spin–orbit coupling has inverted the bands.", "Without spin–orbit coupling, the gap in r²SCAN+rVV10 of a compound of Pb, Bi or Po can be far wider than the real one, as it is in PbTe and Bi₂Te₃.", "With spin–orbit coupling a gap in r²SCAN+rVV10 is usually too narrow, unless the bands are inverted, so it needn't be nearer the real one than the gap without."], "caution": "Some of these results are doubtful; see the notes after them.", "structure": {"cell": {"a": 7.066, "c": 17.575}, "sites": [["Pb", "3a", 0, 0, 0], ["Pb", "3a", 0, 0, 0.492], ["Cd", "3a", 0, 0, 0.2137], ["U", "3a", 0, 0, 0.705], ["S", "9b", 0.0007, 0.4043, 0.4483], ["S", "9b", 0.072, 0.7126, 0.2818]], "relaxed_in": "r²SCAN+rVV10", "starting_structure": "a calculated one from the Alexandria database"}, "values": {"refractive_index_at_long_wavelengths": 2.91, "electronic_permittivity": 8.46, "refractive_index_at_589_nm": 3.52, "refractive_index_at_589_nm_by_polarisation": {"across c": 3.59, "along c": 3.39}, "birefringence_at_long_wavelengths": 0.122, "birefringence_at_589_nm": 0.199, "abbe_number": null, "onset_of_direct_absorption_at_1_per_μm_eV": 2.01, "onset_above_band_gap_eV": 0.12, "onset_of_direct_absorption_at_10_per_μm_eV": 2.25, "direct_absorption_at_589_nm_per_μm": 0.82, "efficiency_of_an_ideal_solar_cell_0.5_μm_thick_by_direct_absorption_percent": 19.5}, "ground_state": {"method": "r²SCAN+rVV10", "program": "dft", "energy_above_hull_meV_per_atom": 87, "magnetic_order": "none"}, "notes_on_the_results": {"notes": ["Every transition is moved up by 0.88 eV, which makes the least direct gap 1.99 eV, as in HSE06. The band gap in HSE06 is 1.89 eV, and without phonons nothing is absorbed between the two.", "The transition across r²SCAN+rVV10's least direct gap, at a point near k = (0.3, −0.07, 1.28), is weak: its Kane energy 2|p|²/m is 0.01 eV, as a mean over polarisations (0.00 across c and 0.03 along c). The first transition at that point whose mean Kane energy is 1 eV or more lies 2.54 eV higher.", "Some polarisation reaches 1 per μm at 1.99 eV, and at 2.17 eV all of them do, a spread of 0.18 eV. By axis, it is first reached at 2.17 eV across c and 1.99 eV along c. In between, the strongest absorption falls back to 1.5 per μm, at 2.14 eV.", "Up to 9 eV, the mean ε₂, smoothed by 0.1 eV, has peaks of 8.7 at 3.1 eV and 12 at 5.8 eV.", "Light of 589 nm lies above the direct gap, so the index there is the real part of a complex one, which we haven't tested and which can change fast with the wavelength. The mean index rises by 0.3382 from 656 to 486 nm, for an Abbe number of 7.5, which doesn't count, since the crystal absorbs at or near those wavelengths.", "Sunlight (AM1.5G) offers 17.2 mA/cm² above the band gap of 1.89 eV, of which a film 500 nm thick on a mirror, with no reflection at its front, absorbs 13.4 by direct transitions. With only the radiative loss of a perfect absorber with that gap, a film's efficiency would be 19.5%.", "With an empty 5f shell, the real absorption can begin far under HSE06's gap. UO₃'s begins about 1 eV under it (Wei et al., Chem. Sci. 16, 6744, 2025), and uranyl salts absorb from 2.5 eV (Skrodzki et al., Sci. Rep. 8, 11629, 2018), though our HSE06 gives UO₂F₂ a gap of 5.0 eV. If p, d or f levels of Pb and uranium form a band edge, spin–orbit coupling mixes them, which can brighten a weak or forbidden transition, though not one that parity forbids, and can shrink the spread between polarisations. r²SCAN+rVV10 misplaces the f levels of uranium, so the transitions from or to them are unreliable.", "Spin–orbit coupling, which is left out, narrows the least direct gap by 0.27 eV, and may move the onsets by as much. The absorption at 589 nm could then be much stronger."]}, "run_times": {"this_property": ["HSE06 single point with band energies (10 atoms, 4×4×4 k-mesh, bands at 5 k-points): 2.7 min on 16 vCPUs (Intel Xeon).", "r²SCAN+rVV10 single point with independent-particle optics (10 atoms, 4×4×4 k-mesh, 108 bands, k·p interpolation between the k-points): 68 s on 4 vCPUs (Intel Xeon).", "r²SCAN+rVV10 single point with independent-particle optics (10 atoms, 4×4×4 k-mesh, 1 k-point for the optics, 28 empty bands): 61 s on 4 vCPUs (Intel Xeon).", "Together these used 52 vCPU-minutes."]}}